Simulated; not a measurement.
{"formula": "Cs2Cd2SnTe4", "space_group": "C2/m", "property": "Mössbauer parameters", "of": {"nucleus": "119Sn"}, "method": {"name": "r²SCAN+rVV10", "program": "dft", "known_error": "In our tests its isomer shifts missed 27 measured ones by 0.12 mm/s on average, and its splittings were typically a quarter off, and too large for tin(II)."}, "notes": ["The parameters are for atoms at rest. Velocities are for the γ ray of 23.87 keV. The splitting has the sign of eQVzz, for the excited level's tabulated quadrupole moment Q of −132 mb (Stone, IAEA, INDC(NDS)-0833, 2021).", "The isomer shift is against CaSnO₃ or SnO₂, from the density at the nucleus by a straight line that is fitted to the measured shifts of 27 sites. How well it ranks similar crystals hasn't been tested.", "Spin–orbit coupling is left out, which can move the gradients at and beside Sn and Te. In our tests it moved some heavy elements' by next to nothing, and Bi's in Bi₂Se₃ by over half.", "The remaining notes are on the crystal's structure and ground state.", "Without spin–orbit coupling, a narrow gap in r²SCAN+rVV10 of a compound of Sb, Te, Hg or Tl can be too wide as well as too narrow."], "values": {"sites": {"Sn": {"isomer_shift_mm_per_s": 3.8, "quadrupole_splitting_mm_per_s": -0.87, "Vzz_1e21_V_per_m2": 10.5, "asymmetry": 0.02, "Vzz_axis": "towards a neighbouring Te"}}}, "structure": {"cell": {"a": 17.202, "b": 4.672, "c": 8.894, "beta": 108.55}, "sites": [["Cs", "4i", 0.129, 0, 0.5559], ["Cd", "4i", 0.3313, 0, 0.0256], ["Sn", "2a", 0, 0, 0], ["Te", "4i", 0.2001, 0, 0.1752], ["Te", "4i", 0.4877, 0, 0.241]], "relaxed_in": "r²SCAN+rVV10", "starting_structure": "a calculated one from the Alexandria database"}, "ground_state": {"method": "r²SCAN+rVV10", "program": "dft", "energy_above_hull_meV_per_atom": 19, "magnetic_order": "none"}, "notes_on_the_results": {"notes": ["By Löwdin's projections, Sn's valence shell holds 1.94 s and 1.87 p electrons, of which the p orbital along the axis of Vzz holds 0.56 electrons, and the two across it 0.66 each on average. These counts move charge from anions to cations, so they compare only between sites with like neighbours, and to about 0.03 electron. In our tests an imbalance of under 0.2 electron followed the gradient poorly. In a few test crystals an s electron was worth about +3.6 mm/s of shift, and a p electron −0.4."]}, "run_times": {"this_property": ["r²SCAN+rVV10 single point with electric field gradients (9 atoms, 135 k-points): 12 s on 16 vCPUs (Intel Xeon).", "r²SCAN+rVV10 single point (9 atoms, 135 k-points): 14 s on 16 vCPUs (Intel Xeon).", "Together these used 6.9 vCPU-minutes."]}}